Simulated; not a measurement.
{"formula": "BaY2CoO5", "space_group": "Pnma", "property": "phonon spectrum", "method": {"name": "harmonic phonons by finite displacements in r²SCAN+U", "program": "Our DFT code for the forces and phonopy 4.13 for the interpolation, with our own scripts for the force constants and sums", "known_error": "In our tests of r²SCAN, 11 of 136 crystals with a measured structure had an imaginary mode, and in 7 crystals whose lowest mode was at 20i to 73i cm⁻¹, VASP's lay within 9 cm⁻¹ of it."}, "notes": ["The force constants are from frozen waves at 8 distinct wavevectors, on a superlattice that is at least 11 Å across.", "The LO–TO splitting is from Born charges and ε∞ found by perturbation theory in our DFT code with PBEsol+U, on the crystal as relaxed in PBEsol+U, with a U of 3.32 eV on Co, so the longitudinal modes and the highest frequency are less sure than the rest.", "The zone's boundary is listed only where a wave doubles the cell.", "The dispersion's lines are in the reciprocal axes of the conventional cell, and run from Γ up to the wave that doubles the primitive cell. A point with * is interpolated, which is least sure for the lowest branches, and can make a real mode imaginary. At ζ = 0 the longitudinal modes have their shift for that direction. Only the lowest and the highest modes are listed, and … stands for the rest.", "A negative frequency is an imaginary one.", "Wavevectors q are in the reciprocal axes of the conventional cell.", "The remaining notes are on the crystal's structure and ground state.", "In our tests on oxides, the gap in r²SCAN with a U missed measured ones by 0.5 eV on average, and was about as often too wide as too narrow.", "r²SCAN+U can choose the wrong magnetic order, or give one to a crystal that really has none."], "caution": "Some of these results are doubtful; see the notes after them.", "values": {"has_imaginary_modes": true, "most_imaginary_frequency_cm-1": -120, "most_imaginary_at": "Γ", "highest_frequency_cm-1": 611, "optical_frequencies_at_gamma_cm-1": [-120, -119, -107, -89, 67, 72, 75, 76, 90, 94, 95, 97, 99, 102, 107, 109, 115, 117, 122, 135, 138, 138, 140, 140, 148, 154, 165, 170, 173, 174, 175, 178, 178, 180, 181, 186, 198, 206, 207, 209, 212, 213, 216, 224, 227, 230, 230, 234, 264, 266, 271, 273, 273, 273, 274, 275, 277, 278, 279, 289, 293, 296, 299, 307, 310, 315, 318, 326, 345, 354, 358, 359, 359, 360, 361, 367, 383, 386, 386, 388, 390, 394, 408, 419, 422, 426, 438, 440, 446, 459, 460, 469, 479, 479, 496, 506, 528, 541, 552, 573, 574, 590, 590, 601, 603], "frequencies_at_zone_boundary_cm-1": {"q = (0, 0, 1/2)": [-115, -115, -103, -103, 65, 65, 71, 71, 81, 81, 86, 86, 87, 87, 100, 100, 108, 108, 109, 109, 122, 122, 124, 124, 143, 143, 153, 153, 161, 161, 172, 172, 177, 177, 182, 182, 184, 184, 193, 193, 194, 194, 212, 212, 214, 214, 225, 225, 236, 236, 252, 252, 264, 264, 265, 265, 267, 267, 279, 279, 284, 284, 293, 293, 296, 296, 305, 305, 307, 307, 353, 353, 355, 355, 359, 359, 370, 370, 375, 375, 380, 380, 385, 385, 420, 420, 433, 433, 442, 442, 457, 457, 465, 465, 476, 476, 486, 486, 534, 534, 546, 546, 582, 582, 592, 592, 610, 610], "q = (1/2, 0, 1/2)": [-112, -112, -108, -108, 71, 71, 71, 71, 79, 79, 80, 80, 88, 88, 94, 94, 100, 100, 112, 112, 121, 121, 136, 136, 153, 153, 160, 160, 162, 162, 168, 168, 174, 174, 177, 177, 187, 187, 188, 188, 193, 193, 195, 195, 223, 223, 226, 226, 235, 235, 255, 255, 265, 265, 265, 265, 266, 266, 282, 282, 282, 282, 283, 283, 300, 300, 304, 304, 318, 318, 340, 340, 360, 360, 362, 362, 365, 365, 371, 371, 381, 381, 385, 385, 421, 421, 437, 437, 441, 441, 458, 458, 465, 465, 469, 469, 492, 492, 530, 530, 554, 554, 576, 576, 594, 594, 610, 610], "q = (1/2, 0, 0)": [-112, -112, -107, -107, 44, 44, 48, 48, 74, 74, 80, 80, 98, 98, 102, 102, 104, 104, 113, 113, 114, 114, 125, 125, 139, 139, 150, 150, 151, 151, 162, 162, 174, 174, 180, 180, 196, 196, 197, 197, 202, 202, 214, 214, 227, 227, 227, 227, 231, 231, 243, 243, 256, 256, 266, 266, 274, 274, 280, 280, 293, 293, 295, 295, 297, 297, 311, 311, 318, 318, 345, 345, 347, 347, 366, 366, 372, 372, 383, 383, 384, 384, 389, 389, 417, 417, 421, 421, 438, 438, 450, 450, 465, 465, 485, 485, 489, 489, 542, 542, 551, 551, 577, 577, 598, 598, 599, 599], "q = (0, 1/2, 0)": [-35, -35, 15, 15, 76, 76, 77, 77, 85, 85, 86, 86, 93, 93, 104, 104, 124, 124, 139, 139, 142, 142, 145, 145, 154, 154, 157, 157, 168, 168, 169, 169, 192, 192, 192, 192, 198, 198, 203, 203, 214, 214, 221, 221, 223, 223, 231, 231, 244, 244, 261, 261, 271, 271, 273, 273, 284, 284, 289, 289, 295, 295, 295, 295, 316, 316, 323, 323, 328, 328, 349, 349, 353, 353, 385, 385, 388, 388, 388, 388, 404, 404, 405, 405, 413, 413, 418, 418, 429, 429, 444, 444, 475, 475, 480, 480, 499, 499, 516, 516, 552, 552, 567, 567, 571, 571, 590, 590], "q = (1/2, 1/2, 0)": [-23, -23, -23, -23, 76, 76, 76, 76, 85, 85, 85, 85, 99, 99, 99, 99, 130, 130, 130, 130, 143, 143, 143, 143, 157, 157, 157, 157, 172, 172, 172, 172, 189, 189, 189, 189, 201, 201, 201, 201, 215, 215, 215, 215, 225, 225, 225, 225, 256, 256, 256, 256, 269, 269, 269, 269, 285, 285, 285, 285, 299, 299, 299, 299, 320, 320, 320, 320, 342, 342, 342, 342, 368, 368, 368, 368, 389, 389, 389, 389, 401, 401, 401, 401, 414, 414, 414, 414, 440, 440, 440, 440, 477, 477, 477, 477, 506, 506, 506, 506, 564, 564, 564, 564, 578, 578, 578, 578], "q = (0, 1/2, 1/2)": [21, 21, 35, 35, 77, 77, 84, 84, 95, 95, 97, 97, 106, 106, 111, 111, 124, 124, 124, 124, 133, 133, 135, 135, 153, 153, 154, 154, 171, 171, 181, 181, 186, 186, 192, 192, 199, 199, 200, 200, 210, 210, 222, 222, 225, 225, 239, 239, 245, 245, 250, 250, 258, 258, 260, 260, 277, 277, 286, 286, 288, 288, 307, 307, 318, 318, 325, 325, 342, 342, 350, 350, 367, 367, 370, 370, 379, 379, 389, 389, 410, 410, 415, 415, 416, 416, 427, 427, 429, 429, 440, 440, 455, 455, 462, 462, 510, 510, 518, 518, 535, 535, 555, 555, 592, 592, 595, 595], "q = (1/2, 1/2, 1/2)": [27, 27, 27, 27, 82, 82, 82, 82, 95, 95, 95, 95, 105, 105, 105, 105, 123, 123, 123, 123, 136, 136, 136, 136, 156, 156, 156, 156, 180, 180, 180, 180, 185, 185, 185, 185, 199, 199, 199, 199, 218, 218, 218, 218, 232, 232, 232, 232, 243, 243, 243, 243, 259, 259, 259, 259, 280, 280, 280, 280, 305, 305, 305, 305, 320, 320, 320, 320, 345, 345, 345, 345, 368, 368, 368, 368, 386, 386, 386, 386, 411, 411, 411, 411, 423, 423, 423, 423, 433, 433, 433, 433, 458, 458, 458, 458, 513, 513, 513, 513, 547, 547, 547, 547, 594, 594, 594, 594]}, "dispersion_cm-1": {"(ζ, 0, 0)": {"ζ = 0": [-120, -119, -107, -89, 0, 0, 0, 67, 72, 75, 76, 90, 94, 97, 99, 102, 103, "…", 574, 590, 590, 603, 603], "ζ = 1/4*": [-117, -116, -108, -95, 22, 26, 42, 63, 63, 75, 76, 92, 95, 96, 99, "…", 578, 593, 594, 601, 602], "ζ = 1/2": [-112, -112, -107, -107, 44, 44, 48, 48, 74, 74, 80, 80, 98, 98, 102, 102, 104, 104, 113, 113, 114, 114, 125, 125, 139, 139, 150, 150, 151, 151, "…", 542, 542, 551, 551, 577, 577, 598, 598, 599, 599]}, "(0, ζ, 0)": {"ζ = 0": [-120, -119, -107, 0, 0, 0, 67, 72, 75, 76, 79, 90, 94, 95, 97, 99, 102, "…", 574, 590, 590, 601, 603], "ζ = 1/4*": [-76, -68, -46, 44, 49, 60, 73, 76, 81, 84, 90, 92, 95, 96, 103, "…", 569, 577, 579, 594, 600], "ζ = 1/2": [-35, -35, 15, 15, 76, 76, 77, 77, 85, 85, 86, 86, 93, 93, 104, 104, 124, 124, 139, 139, 142, 142, 145, 145, 154, 154, 157, 157, 168, 168, "…", 516, 516, 552, 552, 567, 567, 571, 571, 590, 590]}, "(0, 0, ζ)": {"ζ = 0": [-120, -119, -107, -89, 0, 0, 0, 67, 72, 75, 76, 90, 94, 95, 98, 102, 107, "…", 585, 590, 596, 601, 603], "ζ = 1/4*": [-118, -116, -106, -95, 35, 43, 64, 74, 75, 76, 79, 84, 86, 97, 97, "…", 585, 591, 592, 605, 609], "ζ = 1/2": [-115, -115, -103, -103, 65, 65, 71, 71, 81, 81, 86, 86, 87, 87, 100, 100, 108, 108, 109, 109, 122, 122, 124, 124, 143, 143, 153, 153, 161, 161, "…", 534, 534, 546, 546, 582, 582, 592, 592, 610, 610]}}, "density_of_states": {"bin_width_cm-1": 40, "percent_of_modes": [1, 4, 9, 9, 10, 9, 9, 9, 5, 8, 7, 5, 3, 3, 4, 1], "percent_imaginary": 2.8}, "mean_frequency_cm-1": null, "zero_point_energy_meV_per_atom": null, "vibrational_entropy_J_per_K_mol_atoms": null, "isochoric_heat_capacity_J_per_K_mol_atoms": null}, "structure": {"cell": {"a": 12.286, "b": 5.719, "c": 7.079}, "sites": [["Ba", "4c", 0.0991, 0.25, 0.0786], ["Y", "4c", 0.2083, 0.25, 0.6205], ["Y", "4c", 0.4256, 0.25, 0.9005], ["Co", "4c", 0.3473, 0.25, 0.3069], ["O", "4c", 0.3981, 0.25, 0.5752], ["O", "8d", 0.0653, 0.5039, 0.6672], ["O", "8d", 0.2249, 0.0017, 0.3605]], "relaxed_in": "r²SCAN+U (U = 2.3 eV on Co)", "starting_structure": "a measured one from the Crystallography Open Database"}, "ground_state": {"method": "r²SCAN+U", "program": "our DFT code", "energy_above_hull_meV_per_atom": 0, "magnetic_order": "antiferromagnetic"}, "notes_on_the_results": {"notes": ["There are imaginary modes at 6 of the 8 wavevectors that were calculated. The lowest calculated mode is 120i cm⁻¹ at Γ. It has 72% of its kinetic energy on O and 16% on Co. O moves furthest. So the crystal would distort at 0 K, unless zero-point motion prevents it. Heat can make such a structure stable, which harmonic phonons can't show.", "The optical frequencies at Γ are without the shift of the longitudinal modes, which takes none above the highest.", "The sums over the modes don't count as values, since they need every mode to be real. With every imaginary mode, which is 2.8% of all, taken as a real one of the same size, the sums over the zone give a mean frequency of 280 cm⁻¹, a zero-point energy of 52.1 meV per atom, and at 298 K an entropy of 24.3 and a heat capacity of 20.9 J/(K·mol of atoms).", "The forces are those of its calculated antiferromagnetic order at 0 K."]}, "run_times": {"this_property": ["Our DFT code, r²SCAN+U single point, 19 runs (36 atoms, 32 k-points, spin-polarised): 2.6 to 13 min each on 4 vCPUs, summing to 1.9 h.", "Our DFT code, r²SCAN+U single point, 52 runs (spin-polarised): from 5 s (36 atoms, 32 k-points) to 11 s (72 atoms, 16 k-points) on one H100 GPU, summing to 7.7 min.", "Our DFT code, r²SCAN+U single point, 68 runs (spin-polarised): from 57 s (36 atoms, 32 k-points) to 8.1 min (72 atoms, 16 k-points) on 16 vCPUs, summing to 3.4 h.", "Our DFT code, PBEsol+U single point, 2 runs (36 atoms, 24 k-points, spin-polarised): 73 to 83 s each on 4 vCPUs (AMD EPYC).", "Our DFT code, PBEsol+U single point (36 atoms, 80 k-points, spin-polarised): 52 s on 16 vCPUs (AMD EPYC).", "Our DFT code, PBEsol+U search for the lowest filling of the orbitals (36 atoms, 6 k-points, spin-polarised, light settings): 2.5 min on 4 vCPUs (AMD EPYC).", "Our DFT code, PBEsol+U relaxation (36 atoms, 24 k-points, spin-polarised, 6 steps): 53 s on 16 vCPUs (AMD EPYC).", "Our DFT code, PBEsol+U single point with band energies, 3 runs (36 atoms, 80 k-points, spin-polarised): from 52 s (bands at 6 k-points) to 2.0 min (bands at 58 k-points) on 16 vCPUs, summing to 4.3 min.", "Our DFT code, PBEsol+U DFPT permittivity and Born charges with their ground state (36 atoms, 36 k-points, 144-point k-mesh for the field's response in a reduced basis, spin-polarised): 4.5 min on one H100 GPU.", "phonopy, phonon spectrum and thermal properties from given force constants (36 atoms): 9 s on 4 vCPUs (AMD EPYC).", "phonopy, phonon density of states from given force constants (36 atoms): 3 s on 4 vCPUs (AMD EPYC).", "phonopy, phonon dispersion from given force constants (36 atoms): 3 s on 4 vCPUs (AMD EPYC).", "Together these used 65 vCPU-hours and 12 min of an H100."]}}